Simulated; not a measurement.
{"formula": "Co2RhSe6", "space_group": "C2/m", "property": "relaxed structure and formation energy", "method": {"name": "r²SCAN", "program": "dft", "known_error": "On compounds other than oxides and halides in our tests, it missed measured formation enthalpies by 0.06 eV per atom and volumes by 1.6% on average. Its competing phases and elements may have used any of our builds. Put on one zero, their energies agreed within 0.13 meV per atom in nine of ten, but about one magnetic run in fifty ended in another state."}, "notes": ["A learned potential took the relaxation's first steps, and DFT finished it. No distortion of lower symmetry was looked for, except any that an order of spins or orbitals brings, so the crystal may be unstable against one.", "The hull is built from a list of measured and predicted phases of these elements, in the same method. Most of those were relaxed by a learned potential and then loosely by DFT, which in a few left the potential's cell as it was.", "In our tests the cohesive energies of 22 transition metals missed by 0.4 eV per atom on average, and a compound carries its elements' errors in proportion.", "The states at the Fermi level are averaged over about 0.1 eV.", "A label such as Se1 counts that element's sites, in the structure's order.", "The formation energy is relative to ferromagnetic fcc Co (lower in r²SCAN than its usual form), fcc Rh and trigonal Se.", "Our list of phases has no other structure of this formula, so none was compared."], "values": {"formation_energy_eV_per_atom": -0.38, "energy_above_hull_meV_per_atom": 16, "cohesive_energy_eV_per_atom": 3.72, "band_gap_eV": 0.0, "states_at_fermi_level_per_eV_per_atom": 0.22, "unenhanced_sommerfeld_coefficient_mJ_per_K2_per_mol_of_atoms": 0.52, "density_g_per_cm3": 7.13, "volume_Å3_per_atom": 17.97, "magnetic_order": "none", "dimensions_of_bonding": 3, "is_polar": false, "nearest_neighbours_Å": {"Co–Se": 2.32, "Rh–Se": 2.48}, "neighbours": {"Co": "6 Se at 2.32 to 2.46 Å [CoSe₆ octahedron, angles 80 to 100°]", "Rh": "6 Se at 2.48 Å [RhSe₆ octahedron]", "Se1": "2 Co at 2.35 Å and 1 Rh at 2.48 Å", "Se2": "3 Co (2 at 2.39 and 1 at 2.46 Å)", "Se3": "1 Co at 2.32 Å, 2 Rh at 2.48 Å and 1 Se at 2.58 Å"}, "shortest_distances_of_other_pairs_Å": {"Co–Co": 3.6, "Rh–Rh": 3.6}, "lowest_mixture_of_other_formulas": [{"formula": "CoSe2", "space_group": "Pnnm", "share_of_atoms": 0.667, "formation_energy_eV_per_atom": -0.335, "structure_is_from": "the Materials Project"}, {"formula": "RhSe2", "space_group": "Pnma", "share_of_atoms": 0.333, "formation_energy_eV_per_atom": -0.517, "structure_is_from": "the Materials Project"}], "energy_above_that_mixture_meV_per_atom": 16}, "structure": {"cell": {"a": 17.998, "b": 3.595, "c": 4.999, "beta": 90.51}, "sites": [["Co", "4i", 0.3399, 0, 0.4823], ["Rh", "2a", 0, 0, 0], ["Se", "4i", 0.125, 0, 0.7933], ["Se", "4i", 0.2153, 0, 0.2761], ["Se", "4i", 0.4548, 0, 0.6985]], "relaxed_in": "r²SCAN", "before_relaxation": {"source": "a calculated one from the Open Quantum Materials Database", "space_group": "C2/m", "cell": {"a": 18.094, "b": 3.633, "c": 4.987, "beta": 90.61}, "sites": [["Co", "4i", 0.3399, 0, 0.4828], ["Rh", "2a", 0, 0, 0], ["Se", "4i", 0.1255, 0, 0.7927], ["Se", "4i", 0.2149, 0, 0.2755], ["Se", "4i", 0.4541, 0, 0.6999]]}}, "notes_on_the_results": {"notes": ["Through its 6 Se, Co shares edges with 4 Co, and corners with 4 Rh. Through its 6 Se, Rh shares edges with 2 Rh, and corners with 8 Co.", "The relaxed crystal is itself among the listed phases, one from OQMD.", "No lower state came from starting with parallel or opposed spins."]}, "run_times": {"relaxation_and_ground_state": ["The learned potential PET-OMat, first guess at the structure, which DFT may not use (9 atoms): 10 s on 4 vCPUs (AMD EPYC).", "r²SCAN single point, 4 runs (9 atoms): from 16 s (60 k-points, spin-polarised) to 19 s (384 k-points, light settings) on 4 vCPUs (AMD EPYC), summing to 71 s.", "r²SCAN single point, 15 runs: from 12 s (9 atoms, 336 k-points, spin-polarised, light settings) to 51 s (18 atoms, 192 k-points, spin-polarised, light settings) on 16 vCPUs (AMD EPYC), summing to 6.8 min.", "r²SCAN relaxation, 3 runs (9 atoms): from 16 s (288 k-points, 6 steps) to 46 s (200 k-points, spin-polarised, 9 steps) on 16 vCPUs (AMD EPYC), summing to 1.7 min.", "r²SCAN single point with band energies (9 atoms, 336 k-points, bands at 355 k-points): 15 s on 16 vCPUs (AMD EPYC).", "Together these used 2.4 vCPU-hours."]}}